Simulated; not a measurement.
{"formula": "Ba2AlRuO6", "space_group": "Fm-3m", "property": "band gap", "method": {"name": "HSE06, without phonons or spin–orbit coupling", "program": "dft", "known_error": "In our one test on a magnet of a 4d or 5d metal HSE06's gap was about 2 eV wider than the measured one, and in 44 magnetic insulators of 3d metals it missed by 0.7 eV on average."}, "notes": ["Whether the gap is direct is judged in the zone of the magnetic cell, which is twice as large as the crystal's primitive cell and folds its bands.", "The remaining notes are on the crystal's structure and ground state.", "r²SCAN can choose the wrong magnetic order, or give one to a crystal that really has none."], "caution": "The crystal's structure or ground state is in some doubt; see the notes after the results.", "structure": {"cell": {"a": 7.894}, "sites": [["Ba", "8c", 0.25, 0.25, 0.25], ["Al", "4a", 0, 0, 0], ["Ru", "4b", 0.5, 0.5, 0.5], ["O", "24e", 0.2485, 0, 0]], "relaxed_in": "r²SCAN", "starting_structure": "a calculated one from the Alexandria database"}, "values": {"band_gap_eV": 2.0, "gap_type": "indirect", "least_direct_gap_eV": 2.11}, "ground_state": {"method": "r²SCAN", "program": "dft", "energy_above_hull_meV_per_atom": 28, "band_gap_eV": 0.76, "magnetic_order": "antiferromagnetic"}, "notes_on_the_results": {"notes": ["The remaining notes are on the crystal's structure and ground state.", "The crystal lies 28 meV per atom above another structure of this formula, one from our own calculations in space group P-3m1.", "The ground state leaves out spin–orbit coupling, which is strong on Ru, and can change or remove the moments, and with them the order and any gap."]}, "run_times": {"this_property": ["HSE06 single point with band energies (20 atoms, 32 k-points, bands at 2 k-points, spin-polarised): 45 s on 16 vCPUs (AMD EPYC)."]}}